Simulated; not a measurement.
{"formula": "Na2BiUO6", "space_group": "P2_1/c", "property": "pair of antisites", "of": {"defect": "two of Bi, Na and U on each other's sites", "charge": 0}, "method": {"name": "r²SCAN supercell, relaxed in a fixed cell", "program": "dft", "known_error": "It wasn't checked against measurement; in our tests larger cells changed it by up to 0.52 eV, and may change it by more where the two atoms aren't neighbours or leave their sites."}, "notes": ["The values leave out spin–orbit coupling."], "caution": "Some of these results are doubtful; see the notes after them.", "structure": {"cell": {"a": 5.742, "b": 5.894, "c": 10.011, "beta": 124.68}, "sites": [["Na", "4e", 0.2376, 0.0423, 0.7475], ["Bi", "2a", 0, 0, 0], ["U", "2d", 0.5, 0, 0.5], ["O", "4e", 0.1519, 0.189, 0.4471], ["O", "4e", 0.2549, 0.7112, 0.4422], ["O", "4e", 0.3654, 0.0408, 0.2595]], "relaxed_in": "r²SCAN", "starting_structure": "a calculated one from the Alexandria database"}, "values": {"energy_to_exchange_two_nearby_atoms_eV": null}, "ground_state": {"method": "r²SCAN", "program": "dft", "energy_above_hull_meV_per_atom": 60, "magnetic_order": "none"}, "notes_on_the_results": {"notes": ["Those differ slightly, which adds to the error of any difference between the runs, and can by itself fail a check.", "Its energy isn't settled. The crystal itself has a lower form, into which the defect lets it relax. With both atoms back on their own sites, the supercell of 80 atoms relaxes to 32 meV per atom under the crystal, or 2.53 eV in all. There O has moved furthest, by 0.35 Å, and to within 0.1 Å the space group is P-1. In a supercell of 80 atoms that repeats every 11.5 Å, the calculation gave 0.02 eV for the exchange of Bi–U (4.11 Å). The swap is set against the supercell relaxed without it, which lies 2.53 eV under the undistorted crystal. A lone swap's energy in this crystal may be very different, so nothing here counts as a value. A learned potential (PET-OMat) finds the crystal itself ready to distort, as DFT does, so DFT started from the undistorted crystal. Other minima weren't looked for, and one may be lower.", "The remaining notes are on the crystal's structure and ground state.", "By the formula's charges, its Bi has a partly filled s shell, so in the real crystal those ions may split into two valences and open a gap. In our tests BaBiO₃, SrBiO₃ and BiO₂ were metals with one Bi site, but had gaps in lower forms with two."]}, "run_times": {"this_property": ["The learned potential PET-OMat, relaxations of a supercell with an antisite pair (80 atoms, 9 defect positions): 46 s on 16 vCPUs (AMD EPYC).", "r²SCAN relaxation in a fixed cell, 15 runs (80 atoms, 16 k-points): from 32 s (2 steps) to 4.0 min (15 steps) on 16 vCPUs, summing to 30 min.", "r²SCAN single point, 22 runs: from 21 s (20 atoms, 500 k-points) to 4.6 min (80 atoms, 5×5×5 k-mesh) on 16 vCPUs, summing to 45 min.", "r²SCAN single point (20 atoms, 64 k-points): 18 s on 4 vCPUs (AMD EPYC).", "r²SCAN single point, 5 runs (80 atoms, 16 k-points, spin-polarised): 8.2 to 31 min each on 32 vCPUs, summing to 77 min.", "Together these used 61 vCPU-hours.", "Its runs, timed or not, include those on the perfect crystal."]}}